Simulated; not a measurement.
{"formula": "C20H28Na2O26Zn", "space_group": "C2/m", "property": "refractive index and optical absorption", "method": {"name": "r²SCAN+rVV10 by independent particles, moved to HSE06's gap, without excitons, local fields, phonons or spin–orbit coupling", "program": "dft", "known_error": "In our tests on 54 crystals with direct gaps over 1.2 eV, it missed the refractive index measured below the gap by 3% on average, while Abbe numbers were about a quarter too high, and absorption near the edge was often only half the measured."}, "notes": ["Local fields would lower the index and the absorption most for light polarised perpendicular to its chains.", "The onsets share the error of HSE06's gap. In our tests on 150 semiconductors to which it gave 1 to 4 eV, HSE06 missed the measured gap by 0.3 eV on average, and was up to about 1 eV too narrow in ionic ones.", "Coordinates of k are in the reciprocal axes of the conventional cell.", "The remaining notes are on the crystal's structure and ground state.", "The gap in r²SCAN+rVV10 is typically 20 to 30% too narrow, by our tests."], "values": {"refractive_index_at_long_wavelengths": 1.69, "electronic_permittivity": 2.85, "refractive_index_at_589_nm": 1.74, "refractive_index_at_589_nm_by_polarisation": {"at 22° from a": 1.48, "at 34° from c": 1.84, "along b": 1.86}, "birefringence_at_long_wavelengths": 0.333, "birefringence_at_589_nm": 0.374, "abbe_number": 19, "onset_of_direct_absorption_at_1_per_μm_eV": 3.88, "onset_above_band_gap_eV": 0.32, "onset_of_direct_absorption_at_10_per_μm_eV": 4.04, "direct_absorption_at_589_nm_per_μm": 0, "efficiency_of_an_ideal_solar_cell_0.5_μm_thick_by_direct_absorption_percent": 0.2}, "structure": {"cell": {"a": 6.992, "b": 20.226, "c": 10.229, "beta": 101.96}, "sites": [["Na", "4i", 0.3166, 0, 0.327], ["Zn", "2a", 0, 0, 0], ["H", "4h", 0, 0.1258, 0.5], ["H", "4h", 0, 0.3664, 0.5], ["H", "8j", 0.0832, 0.3727, 0.0635], ["H", "8j", 0.0883, 0.1301, 0.0607], ["H", "8j", 0.1035, 0.0391, 0.7765], ["H", "8j", 0.1302, 0.461, 0.94], ["H", "8j", 0.2169, 0.2486, 0.1582], ["H", "8j", 0.2251, 0.4617, 0.3993], ["C", "4h", 0, 0.1791, 0.5], ["C", "4h", 0, 0.3129, 0.5], ["C", "8j", 0.101, 0.2111, 0.6141], ["C", "8j", 0.1005, 0.281, 0.6142], ["C", "8j", 0.2005, 0.1645, 0.7233], ["C", "8j", 0.1983, 0.3286, 0.7218], ["O", "4g", 0, 0.1011, 0], ["O", "4g", 0, 0.4025, 0], ["O", "4i", 0.0346, 0, 0.7999], ["O", "4i", 0.3012, 0, 0.0868], ["O", "4i", 0.3274, 0, 0.5625], ["O", "8j", 0.1963, 0.1042, 0.6991], ["O", "8j", 0.1963, 0.3879, 0.6985], ["O", "8j", 0.2161, 0.1943, 0.1618], ["O", "8j", 0.2148, 0.3121, 0.1637]], "relaxed_in": "r²SCAN+rVV10", "starting_structure": "a measured one from the Crystallography Open Database"}, "ground_state": {"method": "r²SCAN+rVV10", "program": "dft", "energy_above_hull_meV_per_atom": 89, "magnetic_order": "none"}, "notes_on_the_results": {"notes": ["Every transition is moved up by 0.69 eV, which makes the least direct gap 3.56 eV, as in HSE06. That is also its band gap.", "The transition across r²SCAN+rVV10's least direct gap, at the zone-boundary point k = (0, 0, 0.5), is forbidden or nearly so: its Kane energy 2|p|²/m is under 0.01 eV. The first transition at that point whose mean Kane energy is 1 eV or more lies 0.51 eV higher.", "Direct absorption that is under 1 per μm, but can still matter in a thick piece, begins at the least direct gap of 3.56 eV.", "Some polarisation reaches 1 per μm at 3.83 eV, and at 4.37 eV all of them do, a spread of 0.53 eV. The first polarisation lies at 25° from c and the last at 25° from a, 78° apart. In between, the strongest absorption falls back to 1.9 per μm, at 3.98 eV.", "Up to 11 eV, the mean ε₂, smoothed by 0.1 eV, has 6 peaks, of which the lowest in energy and the most prominent are 1.6 at 4.1 eV, 4.2 at 4.7 eV, 2.0 at 5.7 eV and 2.7 at 8.1 eV.", "The remaining notes are on the crystal's structure and ground state.", "Its volume ends 5% smaller than in the measured structure from which it began. The calculation leaves out thermal and zero-point expansion."]}, "run_times": {"this_property": ["HSE06 single point with band energies (77 atoms, 20 k-points, bands at 3 k-points): 49 s on 32 vCPUs (AMD EPYC).", "r²SCAN+rVV10 single point with independent-particle optics (77 atoms, 24 k-points, 324 bands, k·p interpolation between the k-points): 70 s on 16 vCPUs (AMD EPYC).", "r²SCAN+rVV10 single point with independent-particle optics (77 atoms, 24 k-points, 1 k-point for the optics, 105 empty bands): 38 s on 16 vCPUs (AMD EPYC).", "Together these used 55 vCPU-minutes."]}}